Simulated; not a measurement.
{"formula": "Sm3NiSi2", "space_group": "Pnma", "property": "magnetic ground state among collinear orders", "method": {"name": "r²SCAN", "program": "our DFT code", "known_error": "On metals with no moment on V to Ni or in an f shell in our tests, it told rightly whether a magnet has a net moment or is an antiferromagnet in 4 of 7, gave moments to 7 of 18 that have no magnetic order, and made weak magnets' moments several times too large. Its competing phases and elements may have used any of our builds. Put on one zero, their energies agreed within 0.13 meV per atom in nine of ten, but about one magnetic run in fifty ended in another state."}, "notes": ["The moments are spins alone, and a site's is that within a sphere whose radius is about 0.4 of its atom's shortest bond.", "A label such as Sm1 counts that element's sites, in the structure's order.", "The polarisation is averaged over about 0.1 eV.", "Sm is calculated as trivalent, with its 4f electrons held in the core, so their moment and levels are left out. Its PAW file is pslibrary's, regenerated with an added f projector that was set by agreement with VASP."], "caution": "Some of these results are doubtful; see the notes after them.", "structure": {"cell": {"a": 11.538, "b": 4.178, "c": 11.544}, "sites": [["Sm", "4c", 0.061, 0.25, 0.1256], ["Sm", "4c", 0.2131, 0.25, 0.8039], ["Sm", "4c", 0.3831, 0.25, 0.0576], ["Ni", "4c", 0.1289, 0.25, 0.3654], ["Si", "4c", 0.3008, 0.25, 0.4915], ["Si", "4c", 0.4711, 0.25, 0.814]], "relaxed_in": "r²SCAN", "starting_structure": "a calculated one from the Materials Project"}, "values": {"magnetic_order_without_4f_moments": "ferromagnetic", "kind_of_order_is_decided_in_this_method": false, "net_moment_without_4f_moments_μB_per_formula_unit": 0.95, "magnetisation_without_4f_moments_T": 0.079, "site_moments_without_4f_moments_μB": {"Sm1": 0.08, "Sm2": 0.1, "Sm3": 0.09}, "spin_polarisation_at_fermi_level_percent_without_4f_moments": 43, "list_of_orders": [{"order": "parallel spins", "energy_meV_per_magnetic_atom": 0}, {"order": "no moments", "energy_meV_per_magnetic_atom": 25}]}, "ground_state": {"method": "r²SCAN", "program": "our DFT code", "energy_above_hull_meV_per_atom": 0}, "notes_on_the_results": {"notes": ["By their coarse meshes of k-points, the list's energies can be several meV off.", "Its only moments lie outside the 4f shells of Sm. The real crystal's order would be set by the 4f moments, which are left out.", "The magnetic order is undecided, since a rougher run with opposed spins, which are slight within the atomic spheres, ended near or below parallel spins and wasn't followed up. The values are for the lowest of the other states. DFT often gives a metal weak moments, outside its 4f shells, that the real one lacks, so this one's may not be real. In the real crystal, ordered 4f spins can induce such weak moments, and set their order.", "No state is clearly lower than this one, of those found from nine collinear starts. The list's distances and energies, per Sm, are from rougher runs with fewer k-points, on the structure relaxed from parallel spins. With the two compared states relaxed and with the full k-points, the best other state lies 22 meV per Sm higher. Most of the moment lies outside the spheres of the atoms that count as magnetic, so these energies aren't couplings between those atoms' spins. One rougher run, whose opposed spins are slight within the atomic spheres, ended 0.5 meV per Sm below parallel spins, and isn't counted among the other states. So parallel spins may lead by less or not at all."]}}